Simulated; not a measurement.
{"material": "amorphous Ga₂O₃ on monolayer MoTe₂", "family": "amorphous insulators on monolayer channels", "design": {"channel": "MoTe2", "host": "Ga", "guest": null, "share": 0.2, "nitrogen": 0}, "what": "one periodic stack of amorphous Ga₂O₃ and monolayer MoTe₂, with two interfaces", "formula": "Ga68Mo12H8O106Te24", "method": "A stack is periodic, with one perfect trigonal prismatic sheet of 12 formula units between the two faces of a film of the insulator. The film was melted and quenched alone by the learned potential PET-MAD, with every mass set to 25 u, and four hydrogens on each face, which extra anions balance (two H₂O in an oxide). Restraints kept it within 21 Å, the anions apart, and each hydrogen on an anion near its face. That potential, with D3's dispersion, laid the sheet on the film and set the stack's height. Then r²SCAN+rVV10 relaxed its atoms for up to about eight steps at Γ, and r²SCAN at one other k-point lined up the sheet and the film's middle by the potentials at their atoms. The insulator's edges are medians over 6 cells of the glass alone, which PET-MAD quenched and r²SCAN relaxed. They are from PBE0 with 1/ε∞ of exact exchange, in one snapshot of PET-MAD's zero-point and 300 K vibrations. The sheet is cut from the 2H crystal, as r²SCAN+rVV10 relaxes that. Its edges are the free sheet's in HSE06, each moved as spin–orbit coupling moves r²SCAN's. The code is our DFT code, but for the crystal, the spin–orbit shifts and the glass's ε∞, which are VASP's.", "check_against_measurements": {"summary": "This method failed its check, against 20 barriers for holes by photoemission on MoS₂ and WS₂ of one or more layers. A change of insulator was 1.31 eV off (root mean square), where 0.5 was allowed and predicting no change gives 1.28. The values were 1.0 eV off, and the worst, one each of TiO₂ and ZnO, 2.5 eV. Three changes of channel on silica were 0.95 eV off, against 0.57. Six conduction edges by internal photoemission were from 0.4 eV too low to 1.4 eV too high. These figures are from before hydrogen was tethered to the anions in the melt. The channel's gap, which the barrier for electrons subtracts, is unchecked, as are the density, the permittivity and the bonds.", "properties": {}}, "caveats": ["The barriers rest on the dipoles of the film's faces, which the potential and the assumed amount of hydrogen set, and the standard errors leave that out. The potential feels no long-range field, and nothing keeps a film unpolarised. So a stack's barriers are for the film's middle, between faces whose own can differ by 2 eV. An insulator that is grown on a sheet may meet it quite differently, and its screening of the sheet's gap isn't included.", "A stack has a gap if r²SCAN gives it over 0.3 eV at its one k-point. The others are averaged in, and the mean is unsound if they are the majority.", "By our own rule, a cell is partly crystallised if its cations' strongest Bragg peak is over half a perfect crystal's. Glassy ones have 0.15 to 0.4 of it, and some lie between.", "The hybrid's gaps of these glasses can miss those of real films by about 2 eV either way. Silica's is 9.9 eV against a measured 8.9 (Afanas'ev and Stesmans, 2000).", "The quick quench leaves defects in some films, such as molecules of water, or silicon with under four anions."], "this_stack": {"electron_barrier_ev": 0.104, "hole_barrier_ev": 3.209, "r2scan_gap_at_one_k_point_ev": 1.323}, "mean_of_all_stacks": {"electron_barrier_ev": -0.324, "hole_barrier_ev": 3.636, "percent_with_a_gap": 93.333}, "partly_crystallised": false, "strongest_bragg_peak_of_the_cations": 0.311, "closest_pair_across_without_hydrogen": {"atoms": "Te–Ga", "angstrom": 2.77}, "hydrogens_on_no_anion": 0, "quench_ps": 15.3, "structure_from_learned_potential": {"lattice_angstrom": [[12.271, 0.0, 0.0], [-6.135, 10.627, 0.0], [0.0, 0.0, 25.425]], "sites_fractional": [["Mo", 0.1996, 0.6675, 0.057], ["Te", 0.8673, 0.3334, 0.9863], ["Te", 0.8663, 0.3334, 0.1281], ["Mo", 0.3669, 0.0032, 0.0562], ["Te", 0.0336, 0.6674, 0.986], ["Te", 0.0336, 0.6674, 0.1277], ["Mo", 0.1995, 0.1668, 0.0563], ["Te", 0.8677, 0.8352, 0.9868], ["Te", 0.8682, 0.8345, 0.1283], ["Mo", 0.3667, 0.5014, 0.0567], ["Te", 0.0317, 0.1659, 0.9865], ["Te", 0.0343, 0.1678, 0.1286], ["Mo", 0.535, 0.8354, 0.0582], ["Te", 0.1958, 0.4973, 0.9876], ["Te", 0.2002, 0.5014, 0.128], ["Mo", 0.5346, 0.3343, 0.055], ["Te", 0.1997, 0.0006, 0.9854], ["Te", 0.2009, 0.002, 0.1275], ["Mo", 0.703, 0.6675, 0.0578], ["Te", 0.3653, 0.3339, 0.9847], ["Te", 0.3688, 0.3345, 0.1248], ["Mo", 0.8668, 0.001, 0.0581], ["Te", 0.5381, 0.6693, 0.9883], ["Te", 0.5344, 0.6665, 0.1274], ["Mo", 0.7001, 0.1676, 0.0568], ["Te", 0.369, 0.8349, 0.9875], ["Te", 0.3653, 0.8368, 0.1266], ["Mo", 0.8675, 0.5003, 0.0568], ["Te", 0.5341, 0.1673, 0.9847], ["Te", 0.5337, 0.1689, 0.1268], ["Mo", 0.0346, 0.8349, 0.057], ["Te", 0.7025, 0.5025, 0.9855], ["Te", 0.7, 0.4983, 0.1272], ["Mo", 0.0322, 0.3324, 0.0579], ["Te", 0.7009, 0.0002, 0.9867], ["Te", 0.7005, 0.0027, 0.1289], ["Ga", 0.5691, 0.2828, 0.5031], ["O", 0.0591, 0.2418, 0.4317], ["O", 0.8183, 0.7875, 0.6634], ["O", 0.8464, 0.7986, 0.4316], ["O", 0.4965, 0.93, 0.4514], ["O", 0.7479, 0.0351, 0.2826], ["Ga", 0.6911, 0.7836, 0.4522], ["O", 0.9636, 0.9866, 0.605], ["Ga", 0.7603, 0.3917, 0.6494], ["O", 0.1618, 0.0316, 0.6651], ["Ga", 0.1811, 0.5786, 0.3467], ["Ga", 0.9357, 0.7435, 0.47], ["O", 0.6262, 0.4187, 0.6617], ["O", 0.0, 0.4223, 0.4697], ["O", 0.2454, 0.0263, 0.7533], ["Ga", 0.2249, 0.9134, 0.6962], ["O", 0.2045, 0.0948, 0.5525], ["Ga", 0.7559, 0.8874, 0.6865], ["O", 0.0887, 0.7655, 0.8084], ["O", 0.3708, 0.9878, 0.8282], ["O", 0.767, 0.5474, 0.335], ["Ga", 0.72, 0.1818, 0.5846], ["Ga", 0.2115, 0.6523, 0.7038], ["Ga", 0.4205, 0.9071, 0.7798], ["O", 0.5969, 0.003, 0.7727], ["O", 0.2044, 0.7124, 0.6389], ["O", 0.0545, 0.8346, 0.5941], ["O", 0.8499, 0.2141, 0.7582], ["O", 0.2924, 0.8206, 0.7329], ["O", 0.3819, 0.6474, 0.8957], ["O", 0.622, 0.1702, 0.525], ["O", 0.5373, 0.279, 0.4317], ["O", 0.9229, 0.2637, 0.3529], ["O", 0.6259, 0.5716, 0.5938], ["O", 0.6345, 0.612, 0.475], ["Ga", 0.7142, 0.4311, 0.2797], ["O", 0.2469, 0.3154, 0.5607], ["Ga", 0.4842, 0.0122, 0.5115], ["O", 0.9286, 0.6104, 0.4344], ["Ga", 0.4061, 0.3657, 0.7927], ["O", 0.7452, 0.7633, 0.3296], ["Ga", 0.9057, 0.1631, 0.2931], ["Ga", 0.8949, 0.0877, 0.7619], ["O", 0.2513, 0.7083, 0.4779], ["O", 0.1124, 0.9926, 0.8619], ["O", 0.6691, 0.8585, 0.5118], ["O", 0.0081, 0.7822, 0.3483], ["Ga", 0.3614, 0.8269, 0.6178], ["Ga", 0.0702, 0.6043, 0.8268], ["Ga", 0.4418, 0.6397, 0.831], ["Ga", 0.3136, 0.4866, 0.568], ["Ga", 0.924, 0.6076, 0.3626], ["Ga", 0.6298, 0.584, 0.326], ["O", 0.2235, 0.7275, 0.8773], ["Ga", 0.9163, 0.2765, 0.4266], ["O", 0.011, 0.5324, 0.3348], ["Ga", 0.3903, 0.5977, 0.2606], ["O", 0.2349, 0.03, 0.3171], ["Ga", 0.4679, 0.6421, 0.6708], ["O", 0.7824, 0.9136, 0.7612], ["O", 0.5119, 0.1445, 0.7329], ["O", 0.2345, 0.5017, 0.3897], ["O", 0.0157, 0.0149, 0.3754], ["Ga", 0.0428, 0.9562, 0.5482], ["O", 0.1384, 0.228, 0.6603], ["Ga", 0.9614, 0.6656, 0.5814], ["O", 0.6347, 0.2061, 0.639], ["O", 0.4623, 0.0117, 0.2779], ["O", 0.0519, 0.1405, 0.2824], ["Ga", 0.5099, 0.7679, 0.5438], ["O", 0.4471, 0.7775, 0.8006], ["Ga", 0.9098, 0.3761, 0.3001], ["Ga", 0.2149, 0.3517, 0.4047], ["Ga", 0.6924, 0.5663, 0.5311], ["O", 0.9439, 0.0066, 0.5018], ["O", 0.348, 0.4734, 0.8155], ["O", 0.3879, 0.4775, 0.6318], ["O", 0.4452, 0.7646, 0.2285], ["Ga", 0.1527, 0.1163, 0.3321], ["O", 0.8585, 0.5743, 0.6357], ["O", 0.3641, 0.9734, 0.6473], ["O", 0.3387, 0.4428, 0.2353], ["Ga", 0.0386, 0.086, 0.4442], ["Ga", 0.2404, 0.0039, 0.4657], ["Ga", 0.4309, 0.3687, 0.2406], ["Ga", 0.6131, 0.8529, 0.772], ["Ga", 0.0746, 0.1101, 0.842], ["O", 0.0536, 0.0988, 0.7671], ["O", 0.5942, 0.4727, 0.2632], ["Ga", 0.6822, 0.1773, 0.7554], ["O", 0.8015, 0.3751, 0.7209], ["Ga", 0.737, 0.4336, 0.7816], ["O", 0.72, 0.9156, 0.3979], ["Ga", 0.3033, 0.2519, 0.5095], ["Ga", 0.9944, 0.8803, 0.6529], ["Ga", 0.6621, 0.0152, 0.4247], ["Ga", 0.1856, 0.8672, 0.344], ["O", 0.1047, 0.49, 0.8536], ["O", 0.3759, 0.2054, 0.2363], ["Ga", 0.1917, 0.9418, 0.8175], ["O", 0.1022, 0.3601, 0.7585], ["O", 0.8481, 0.3487, 0.5979], ["Ga", 0.014, 0.3774, 0.5956], ["O", 0.586, 0.4527, 0.7906], ["Ga", 0.6504, 0.6142, 0.7651], ["O", 0.8642, 0.061, 0.6839], ["Ga", 0.3676, 0.8126, 0.286], ["Ga", 0.8186, 0.0397, 0.5262], ["Ga", 0.9681, 0.3825, 0.7307], ["O", 0.8021, 0.1233, 0.4652], ["O", 0.7254, 0.0387, 0.5817], ["O", 0.7235, 0.435, 0.514], ["Ga", 0.4686, 0.1634, 0.8031], ["Ga", 0.4739, 0.5505, 0.448], ["O", 0.9572, 0.3013, 0.2511], ["O", 0.1646, 0.4954, 0.5624], ["O", 0.5253, 0.6482, 0.3029], ["O", 0.4716, 0.3349, 0.539], ["Ga", 0.8692, 0.4629, 0.4778], ["Ga", 0.4963, 0.4051, 0.6159], ["O", 0.7927, 0.6105, 0.7397], ["O", 0.2199, 0.8262, 0.2716], ["Ga", 0.6004, 0.7868, 0.3505], ["O", 0.2627, 0.6236, 0.2826], ["Ga", 0.2092, 0.3881, 0.6998], ["O", 0.3767, 0.227, 0.828], ["O", 0.5096, 0.8628, 0.3298], ["O", 0.502, 0.249, 0.3359], ["O", 0.269, 0.9289, 0.4093], ["O", 0.302, 0.3102, 0.7332], ["Ga", 0.974, 0.1329, 0.6297], ["Ga", 0.3318, 0.8183, 0.4268], ["Ga", 0.4731, 0.1457, 0.6619], ["O", 0.081, 0.8865, 0.4877], ["O", 0.2729, 0.272, 0.3563], ["O", 0.5851, 0.6021, 0.6991], ["O", 0.8573, 0.6977, 0.5337], ["O", 0.4201, 0.6013, 0.517], ["O", 0.8933, 0.5435, 0.8125], ["Ga", 0.1293, 0.5654, 0.5041], ["O", 0.9665, 0.2167, 0.5725], ["O", 0.5302, 0.7049, 0.4159], ["O", 0.9025, 0.0788, 0.841], ["O", 0.3078, 0.5716, 0.7063], ["O", 0.5832, 0.8151, 0.6984], ["O", 0.394, 0.2345, 0.6391], ["Ga", 0.724, 0.6045, 0.6595], ["Ga", 0.8954, 0.8463, 0.3634], ["O", 0.5222, 0.4891, 0.3796], ["O", 0.8566, 0.4732, 0.2406], ["Ga", 0.9664, 0.6761, 0.7543], ["Ga", 0.6483, 0.2648, 0.3807], ["Ga", 0.4017, 0.1209, 0.2893], ["O", 0.1495, 0.2681, 0.8674], ["O", 0.9954, 0.5785, 0.5327], ["O", 0.0623, 0.5721, 0.7443], ["O", 0.7929, 0.3389, 0.4232], ["O", 0.3858, 0.0795, 0.5016], ["O", 0.7331, 0.3082, 0.3112], ["Ga", 0.1895, 0.1354, 0.7257], ["Ga", 0.2308, 0.1787, 0.6149], ["Ga", 0.611, 0.0338, 0.3092], ["O", 0.0565, 0.3991, 0.6664], ["O", 0.0481, 0.8022, 0.7035], ["Ga", 0.4388, 0.3182, 0.3864], ["O", 0.6068, 0.7035, 0.8093], ["O", 0.4422, 0.879, 0.5538], ["O", 0.2573, 0.7525, 0.3613], ["O", 0.6304, 0.1052, 0.3749], ["O", 0.6508, 0.2648, 0.8101], ["O", 0.2119, 0.1366, 0.4514], ["O", 0.349, 0.38, 0.4513], ["Ga", 0.1647, 0.394, 0.8263], ["O", 0.4445, 0.7244, 0.6128], ["H", 0.5357, 0.8177, 0.2275], ["H", 0.101, 0.2092, 0.2582], ["H", 0.1561, 0.7416, 0.262], ["H", 0.9044, 0.5545, 0.2241], ["H", 0.3335, 0.5621, 0.9083], ["H", 0.9048, 0.1499, 0.8582], ["H", 0.2796, 0.6918, 0.8848], ["H", 0.2783, 0.8161, 0.8697]]}, "structure_after_r2scan": {"lattice_angstrom": [[12.271, 0.0, 0.0], [-6.135, 10.627, 0.0], [0.0, 0.0, 25.425]], "sites_fractional": [["Mo", 0.2222, 0.6809, 0.0591], ["Te", 0.8917, 0.3459, 0.9887], ["Te", 0.8897, 0.3461, 0.1297], ["Mo", 0.3913, 0.0217, 0.0581], ["Te", 0.0574, 0.6818, 0.9879], ["Te", 0.0575, 0.681, 0.1301], ["Mo", 0.2206, 0.1766, 0.0592], ["Te", 0.8926, 0.8498, 0.989], ["Te", 0.8926, 0.8474, 0.1301], ["Mo", 0.3927, 0.5197, 0.0593], ["Te", 0.0554, 0.1786, 0.9888], ["Te", 0.0582, 0.1801, 0.132], ["Mo", 0.5607, 0.8489, 0.0596], ["Te", 0.2191, 0.5104, 0.9909], ["Te", 0.2243, 0.5162, 0.1305], ["Mo", 0.5649, 0.3487, 0.0572], ["Te", 0.2236, 0.0152, 0.9866], ["Te", 0.2245, 0.0145, 0.1308], ["Mo", 0.7261, 0.6801, 0.0593], ["Te", 0.391, 0.3484, 0.9889], ["Te", 0.3967, 0.3497, 0.1244], ["Mo", 0.8908, 0.0156, 0.0607], ["Te", 0.562, 0.683, 0.9888], ["Te", 0.5611, 0.6822, 0.13], ["Mo", 0.7225, 0.1789, 0.0589], ["Te", 0.3926, 0.8508, 0.9898], ["Te", 0.3905, 0.8537, 0.1273], ["Mo", 0.892, 0.515, 0.0587], ["Te", 0.5599, 0.1818, 0.986], ["Te", 0.5594, 0.183, 0.1299], ["Mo", 0.0606, 0.8491, 0.0591], ["Te", 0.7284, 0.5168, 0.9866], ["Te", 0.7264, 0.5139, 0.1291], ["Mo", 0.0571, 0.3442, 0.0607], ["Te", 0.7256, 0.0138, 0.9884], ["Te", 0.7236, 0.0151, 0.1313], ["Ga", 0.5638, 0.2807, 0.5022], ["O", 0.0516, 0.2373, 0.4319], ["O", 0.815, 0.7867, 0.6631], ["O", 0.8405, 0.7966, 0.4317], ["O", 0.4904, 0.9261, 0.4511], ["O", 0.7392, 0.0264, 0.2851], ["Ga", 0.6837, 0.7795, 0.4515], ["O", 0.9606, 0.9859, 0.605], ["Ga", 0.7563, 0.3899, 0.649], ["O", 0.1583, 0.0305, 0.6648], ["Ga", 0.1725, 0.5737, 0.3475], ["Ga", 0.9298, 0.7405, 0.4693], ["O", 0.6225, 0.4175, 0.6614], ["O", 0.9935, 0.4184, 0.4696], ["O", 0.2433, 0.0246, 0.7525], ["Ga", 0.2218, 0.9112, 0.6959], ["O", 0.1991, 0.0926, 0.5524], ["Ga", 0.7536, 0.8883, 0.6857], ["O", 0.0867, 0.7646, 0.8072], ["O", 0.369, 0.9881, 0.8274], ["O", 0.7571, 0.5403, 0.3348], ["Ga", 0.7165, 0.1809, 0.5835], ["Ga", 0.2076, 0.6508, 0.7029], ["Ga", 0.4168, 0.9038, 0.7803], ["O", 0.5934, 0.0018, 0.7722], ["O", 0.2005, 0.7126, 0.6383], ["O", 0.0492, 0.8328, 0.5936], ["O", 0.8469, 0.2134, 0.7573], ["O", 0.2901, 0.8188, 0.7323], ["O", 0.3873, 0.6525, 0.8962], ["O", 0.6171, 0.1683, 0.5243], ["O", 0.5322, 0.2777, 0.4311], ["O", 0.9151, 0.2585, 0.3532], ["O", 0.6226, 0.5702, 0.5935], ["O", 0.6282, 0.6084, 0.4748], ["Ga", 0.7064, 0.4262, 0.2784], ["O", 0.2432, 0.3141, 0.5611], ["Ga", 0.4795, 0.0107, 0.5107], ["O", 0.9195, 0.6059, 0.4338], ["Ga", 0.4034, 0.3658, 0.7922], ["O", 0.737, 0.7564, 0.3303], ["Ga", 0.8969, 0.1561, 0.2939], ["Ga", 0.8938, 0.0887, 0.7615], ["O", 0.2468, 0.7062, 0.4786], ["O", 0.1103, 0.9916, 0.8607], ["O", 0.6629, 0.8555, 0.5113], ["O", 0.0004, 0.7771, 0.3486], ["Ga", 0.3581, 0.8262, 0.6175], ["Ga", 0.0694, 0.6065, 0.8271], ["Ga", 0.4432, 0.6408, 0.8318], ["Ga", 0.3093, 0.4852, 0.5678], ["Ga", 0.9148, 0.6019, 0.3618], ["Ga", 0.6199, 0.5765, 0.3247], ["O", 0.2263, 0.7288, 0.8767], ["Ga", 0.9095, 0.2726, 0.4264], ["O", 0.0024, 0.5259, 0.3361], ["Ga", 0.3792, 0.5876, 0.2608], ["O", 0.2277, 0.0243, 0.3172], ["Ga", 0.465, 0.6411, 0.6704], ["O", 0.78, 0.915, 0.7602], ["O", 0.5106, 0.1455, 0.7317], ["O", 0.2253, 0.4966, 0.3909], ["O", 0.01, 0.0101, 0.3754], ["Ga", 0.0377, 0.954, 0.5478], ["O", 0.1349, 0.2279, 0.6595], ["Ga", 0.9573, 0.6639, 0.5808], ["O", 0.6305, 0.2054, 0.6374], ["O", 0.4538, 0.0046, 0.2777], ["O", 0.0429, 0.1331, 0.2826], ["Ga", 0.5028, 0.7653, 0.543], ["O", 0.4446, 0.775, 0.7992], ["Ga", 0.9021, 0.3711, 0.2994], ["Ga", 0.2078, 0.3471, 0.405], ["Ga", 0.6877, 0.5639, 0.5306], ["O", 0.9385, 0.004, 0.5019], ["O", 0.3481, 0.4761, 0.8133], ["O", 0.3853, 0.477, 0.6314], ["O", 0.4362, 0.7542, 0.2288], ["Ga", 0.1464, 0.1116, 0.3311], ["O", 0.8539, 0.5723, 0.6349], ["O", 0.3604, 0.9726, 0.6467], ["O", 0.3264, 0.4318, 0.2383], ["Ga", 0.0321, 0.0817, 0.4437], ["Ga", 0.2348, 0.0014, 0.4653], ["Ga", 0.4246, 0.3633, 0.2328], ["Ga", 0.6105, 0.8523, 0.7712], ["Ga", 0.0744, 0.1105, 0.8412], ["O", 0.0508, 0.0968, 0.766], ["O", 0.5846, 0.4646, 0.2624], ["Ga", 0.6793, 0.1759, 0.7551], ["O", 0.798, 0.3744, 0.7203], ["Ga", 0.7342, 0.4322, 0.7818], ["O", 0.7119, 0.9104, 0.3974], ["Ga", 0.2977, 0.25, 0.5094], ["Ga", 0.9911, 0.8792, 0.6528], ["Ga", 0.6555, 0.0112, 0.4239], ["Ga", 0.178, 0.8616, 0.344], ["O", 0.1075, 0.4938, 0.8516], ["O", 0.3675, 0.1984, 0.2354], ["Ga", 0.1899, 0.9407, 0.817], ["O", 0.099, 0.36, 0.7576], ["O", 0.8441, 0.3476, 0.5969], ["Ga", 0.0095, 0.3757, 0.595], ["O", 0.5843, 0.452, 0.7903], ["Ga", 0.6489, 0.6135, 0.7649], ["O", 0.8614, 0.0616, 0.6832], ["Ga", 0.3598, 0.8052, 0.2847], ["Ga", 0.8111, 0.0346, 0.5253], ["Ga", 0.9648, 0.3821, 0.7299], ["O", 0.7952, 0.1185, 0.4647], ["O", 0.721, 0.0371, 0.5813], ["O", 0.718, 0.4323, 0.5137], ["Ga", 0.4654, 0.162, 0.8018], ["Ga", 0.4682, 0.5452, 0.4466], ["O", 0.9481, 0.293, 0.2515], ["O", 0.1599, 0.4929, 0.5618], ["O", 0.5163, 0.6416, 0.3028], ["O", 0.4667, 0.3326, 0.5386], ["Ga", 0.8626, 0.4592, 0.477], ["Ga", 0.4925, 0.4039, 0.6157], ["O", 0.7907, 0.61, 0.739], ["O", 0.2134, 0.8212, 0.2721], ["Ga", 0.5926, 0.781, 0.3496], ["O", 0.2551, 0.618, 0.2841], ["Ga", 0.2058, 0.3868, 0.6992], ["O", 0.3724, 0.2249, 0.8257], ["O", 0.4992, 0.8558, 0.3305], ["O", 0.4931, 0.2393, 0.3357], ["O", 0.2628, 0.926, 0.4093], ["O", 0.299, 0.3095, 0.7324], ["Ga", 0.971, 0.1327, 0.629], ["Ga", 0.3254, 0.8149, 0.4266], ["Ga", 0.4697, 0.1446, 0.6612], ["O", 0.075, 0.8836, 0.4871], ["O", 0.2647, 0.2657, 0.3574], ["O", 0.5816, 0.6002, 0.6991], ["O", 0.8524, 0.6956, 0.5334], ["O", 0.4151, 0.5993, 0.5169], ["O", 0.8918, 0.5412, 0.8114], ["Ga", 0.1237, 0.5621, 0.5035], ["O", 0.9623, 0.2156, 0.5717], ["O", 0.5229, 0.6998, 0.4154], ["O", 0.9034, 0.0814, 0.84], ["O", 0.3039, 0.5704, 0.7051], ["O", 0.5808, 0.814, 0.6975], ["O", 0.3903, 0.233, 0.6387], ["Ga", 0.7206, 0.6034, 0.6593], ["Ga", 0.8881, 0.8417, 0.3631], ["O", 0.5144, 0.4825, 0.3796], ["O", 0.8541, 0.4694, 0.2433], ["Ga", 0.9644, 0.6735, 0.7532], ["Ga", 0.641, 0.2599, 0.38], ["Ga", 0.3935, 0.1146, 0.2876], ["O", 0.1539, 0.2699, 0.8644], ["O", 0.9905, 0.5766, 0.5319], ["O", 0.058, 0.5715, 0.7423], ["O", 0.7851, 0.3333, 0.4234], ["O", 0.3804, 0.0772, 0.5011], ["O", 0.7257, 0.3043, 0.3114], ["Ga", 0.1879, 0.1344, 0.7255], ["Ga", 0.227, 0.1772, 0.6147], ["Ga", 0.6011, 0.0265, 0.3092], ["O", 0.0522, 0.3982, 0.6657], ["O", 0.0454, 0.8002, 0.7025], ["Ga", 0.4316, 0.3115, 0.3842], ["O", 0.607, 0.7046, 0.8084], ["O", 0.4383, 0.8787, 0.5536], ["O", 0.2457, 0.746, 0.3626], ["O", 0.6222, 0.1001, 0.3747], ["O", 0.6477, 0.2634, 0.8094], ["O", 0.2051, 0.1332, 0.4519], ["O", 0.3399, 0.3776, 0.4523], ["Ga", 0.1654, 0.3959, 0.8251], ["O", 0.4398, 0.7229, 0.6125], ["H", 0.5269, 0.8057, 0.2267], ["H", 0.0887, 0.1952, 0.2554], ["H", 0.1473, 0.7415, 0.2587], ["H", 0.9033, 0.5447, 0.223], ["H", 0.3359, 0.568, 0.9099], ["H", 0.9009, 0.1483, 0.8588], ["H", 0.2837, 0.6952, 0.8853], ["H", 0.2784, 0.8197, 0.8759]]}, "definitions": "The barrier for holes is the channel's valence edge less the insulator's, and that for electrons is the insulator's conduction edge less the channel's. By our own rule, the glass's valence edge passes over one filled level for every 20 anions, which in oxides usually puts it 0.2 to 0.7 eV under the highest, and with nitrogen can put it further. Its conduction edge passes over up to as many empty levels that are spread over fewer than ten atoms.", "run_times": ["r²SCAN and HSE06 on the channel in our DFT code, 2 runs (3 to 12 atoms): 17 to 235 s each on 16 vCPUs (AMD EPYC, Intel Xeon).", "melt, quench and vibrations of the glass with PET-MAD, 6 runs (125 atoms): 2,142 to 2,286 s each on 4 vCPUs (AMD EPYC).", "r²SCAN relaxation of the glass in our DFT code, 6 runs (125 atoms): 135 to 645 s each on 16 vCPUs (AMD EPYC, Intel Xeon).", "levels of the glass in our DFT code, once with HSE06 and twice with dielectric-dependent PBE0, 6 runs (125 atoms): 434 to 827 s each on 16 vCPUs (AMD EPYC).", "melt and quench of the film with PET-MAD, 16 runs (182 atoms): 2,116 to 4,493 s each on 4 vCPUs (AMD EPYC).", "relaxation of the sheet on the film with PET-MAD and D3, 16 runs (218 atoms): 490 to 1,117 s each on 4 vCPUs (AMD EPYC).", "r²SCAN+rVV10 relaxation of the stack in our DFT code, 15 runs (218 atoms): 106 to 321 s each on 16 vCPUs (AMD EPYC, Intel Xeon).", "r²SCAN+rVV10 relaxation of the stack in our DFT code, with no result as it stopped with an error, 2 runs: 281 to 471 s each on 16 vCPUs (AMD EPYC, Intel Xeon)."]}